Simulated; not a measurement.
{"formula": "LaInO3", "space_group": "P6_3cm", "property": "dielectric response", "method": {"name": "r²SCAN perturbation theory, at 0 K", "program": "dft", "known_error": "In our tests against measurements, in r²SCAN, electronic permittivities of main-group and closed-shell compounds were typically 4% too high (65 crystals), and static ones under 20 were 4% off (85, mostly measured at room temperature)."}, "notes": ["The indices and the reflectance, at normal incidence, hold well below the gap and above the vibrations, and the polarisability is by Clausius and Mossotti's relation. A single permittivity is a mean over directions, and the single index and the reflectance follow from the mean electronic permittivity. The principal indices are listed lowest first, and the birefringence is their spread.", "Tensors have x along a and y in the plane of a and b, and a Born tensor is that of the atom at its site's listed position, with a row for each direction of the field. An element's sites are numbered in the structure's order.", "The listed frequencies are harmonic, at Γ and transverse, with each degenerate set given once. Stability away from Γ wasn't calculated.", "The static permittivity is for a cell that keeps its shape, so it leaves out any part from a piezoelectric strain.", "The remaining notes are on the crystal's structure and ground state.", "The gap in r²SCAN is typically 20 to 30% too narrow, by our tests."], "structure": {"cell": {"a": 6.61, "c": 12.437}, "sites": [["La", "2a", 0, 0, 0], ["La", "4b", "1/3", "2/3", 0.0302], ["In", "6c", 0.3337, 0, 0.2682], ["O", "2a", 0, 0, 0.2886], ["O", "4b", "1/3", "2/3", 0.2524], ["O", "6c", 0.3136, 0, 0.1012], ["O", "6c", 0.3531, 0, 0.4347]], "relaxed_in": "r²SCAN", "starting_structure": "a calculated one from the Alexandria database"}, "values": {"static_permittivity": 14.3, "electronic_permittivity": 4.18, "ionic_permittivity": 10.1, "refractive_index": 2.05, "principal_refractive_indices": [2.044, 2.046, 2.046], "birefringence": 0.003, "reflectance_below_the_gap": 0.118, "electronic_polarisability_Å3_per_formula_unit": 9.64, "static_permittivity_tensor": [[14.0, 0, 0], [0, 14.0, 0], [0, 0, 14.8]], "electronic_permittivity_tensor": [[4.19, 0, 0], [0, 4.19, 0], [0, 0, 4.18]], "born_charges_e": [{"site": "La1", "mean": 4.03, "tensor": [[4.21, 0, 0], [0, 4.21, 0], [0, 0, 3.66]]}, {"site": "La2", "mean": 4.04, "tensor": [[4.27, 0.08, 0], [-0.08, 4.27, 0], [0, 0, 3.56]]}, {"site": "In", "mean": 3.12, "tensor": [[2.93, 0, -0.13], [0, 2.94, 0], [-0.09, 0, 3.51]]}, {"site": "O1", "mean": -2.24, "tensor": [[-2.31, 0, 0], [0, -2.31, 0], [0, 0, -2.1]]}, {"site": "O2", "mean": -2.22, "tensor": [[-2.32, 0, 0], [0, -2.32, 0], [0, 0, -2.0]]}, {"site": "O3", "mean": -2.48, "tensor": [[-2.45, 0, -0.17], [0, -2.48, 0], [-0.12, 0, -2.5]]}, {"site": "O4", "mean": -2.45, "tensor": [[-2.39, 0, -0.16], [0, -2.4, 0], [-0.12, 0, -2.57]]}], "infrared_active_frequencies_cm-1": [93, 98, 135, 145, 165, 178, 183, 209, 215, 277, 287, 307, 330, 334, 344, 344, 393, 431, 446, 521, 521, 546, 584], "permittivity_that_each_adds": [0.37, 0.01, 0.0, 0.0, 1.51, 0.0, 0.32, 0.0, 0.11, 6.02, 0.0, 0.61, 0.01, 0.08, 0.04, 0.05, 0.37, 0.0, 0.13, 0.42, 0.01, 0.0, 0.0], "other_optical_frequencies_cm-1": [65, 69, 69, 77, 79, 134, 143, 145, 148, 179, 181, 187, 189, 196, 208, 228, 249, 282, 289, 300, 301, 322, 330, 332, 339, 364, 398, 432, 463, 464, 465, 521, 546, 594, 628], "highest_polar_longitudinal_frequency_cm-1": 633}, "measured": ["Measured on LaInO3 (perovskite, Pnma): static permittivity 39.", "Measured on LaInO3 (orthorhombic perovskite, Pnma): static permittivity 23.7 (single crystal)."], "ground_state": {"method": "r²SCAN", "program": "dft", "energy_above_hull_meV_per_atom": 25, "magnetic_order": "none"}, "notes_on_the_results": {"notes": ["Of the 10.1 that the ions add to the mean permittivity, 6.02 comes from the vibration at 277 cm⁻¹ (kinetic energy 85% O and 11% La) and 1.51 from that at 165 cm⁻¹ (36% In, 36% La and 28% O). The lowest vibration that adds 0.1 or more is at 93 cm⁻¹ (90% La), and adds 0.37. The polar vibrations' mean frequency, weighted by what each adds and taken over inverse squares, is 223 cm⁻¹.", "The lowest optical vibration's kinetic energy is 86% La and 14% O, and the highest one's 88% O and 12% In.", "The remaining notes are on the crystal's structure and ground state.", "The crystal lies 25 meV per atom above another structure of this formula, a measured one (COD 2013696) in space group Pnma."]}, "run_times": {"this_property": ["r²SCAN DFPT Γ-point phonons, permittivity and Born charges with their ground state (30 atoms, 48 k-points, further k-points of its own for the field's response): 2.9 min on 16 vCPUs (AMD EPYC)."]}}